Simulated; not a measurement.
{"material": "amorphous B₀.₇Dy₀.₃O₁.₅ on 4H-SiC", "family": "amorphous insulators on GaN and silicon carbide", "design": {"channel": "4H-SiC", "host": "B", "guest": "Dy", "share": 0.3, "nitrogen": 0}, "what": "one periodic stack of amorphous B₀.₇Dy₀.₃O₁.₅ and 4H-SiC(0001), with two interfaces", "formula": "Dy13B31C120H24O78Si120", "method": "Quenched from the melt with the learned potential PET-MAD, and partly relaxed in r²SCAN (our DFT code) with the channel's inner planes held. The barriers use this stack's line-up, HSE06 edges for the channel, and dielectric-dependent PBE0 edges for the vibrating glass. The channel is two mirrored halves, whose backs are capped with hydrogen and face each other across a gap.", "check_against_measurements": {"summary": "Barriers for holes were compared with 18 photoemission values from three groups, mostly of simple oxides on GaN. A change of insulator within one group's values was 0.63 eV off, against 1.03 eV for predicting no change, but among the metal oxides alone it was hardly better than predicting no change. Barriers for electrons failed the same check (1.6 eV off, no better than no change), and oxynitrides, the interface's own dipole and the other properties are unchecked.", "properties": {"barrier for holes": {"bar": "missed, with an error in a change of 0.63 eV, where 0.5 was allowed and predicting no change gives 1.03", "least_change_taken_as_resolved": "0.65 eV"}}, "failed": {"barrier for electrons": "an error in a change of 1.63 eV, against a bar of 0.50 and 1.60 for predicting no change"}}, "known_limit": "Against 12 measured cases on GaN and SiC, ten of this method's conduction edges were within about 0.8 eV, as often high as low. MgO's was about 3 eV too low, and that of an oxide of Al and Ti 1.5 eV too high. So a change in the barrier for electrons between insulators was no better than predicting none. Where our DFT code holds a lanthanide's 4f shell in the core, it uses pslibrary's PAW files with an added f projector. That projector was set by agreement with VASP, so a repeat in VASP isn't wholly independent.", "caveats": ["The learned potential treated Dy as Y. DFT has Dy with its 4f shell in the core, so the edges leave out any 4f levels.", "By our own rule, a cell is partly crystallised if its cations' strongest Bragg peak is over half a perfect crystal's. Glassy ones have 0.15 to 0.4 of it, and some lie between.", "The hybrid's gaps of these glasses can miss those of real films by about 2 eV either way. Silica's is 9.9 eV against a measured 8.9 (Afanas'ev and Stesmans, 2000), and MgO's barriers on GaN are 2.3 eV for holes and 0.1 for electrons, against a measured 1.2 and 2.8 (Supardan and colleagues, 2019)."], "quench_ps": 13.8, "partly_crystallised": false, "strongest_bragg_peak_of_the_cations": 0.137, "barriers_ev": {"electrons": 1.808, "holes": 3.13}, "r2scan_gap_at_one_k_point_ev": 2.681, "largest_force_left_ev_angstrom": 0.113, "structure_from_learned_potential": {"lattice_angstrom": [[9.228, 5.328, 0.0], [-9.228, 5.328, 0.0], [0.0, 0.0, 45.615]], "sites_fractional": [["Si", 0.9938, 0.5006, 0.6013], ["Si", 0.1664, 0.8381, 0.6033], ["Si", 0.0068, 0.0112, 0.6001], ["Si", 0.1659, 0.3411, 0.6009], ["Si", 0.3372, 0.6733, 0.6002], ["Si", 0.3287, 0.1701, 0.5999], ["Si", 0.4974, 0.5043, 0.6018], ["Si", 0.6728, 0.8381, 0.599], ["Si", 0.4989, 0.9981, 0.5999], ["Si", 0.6658, 0.3382, 0.599], ["Si", 0.8289, 0.6719, 0.6], ["Si", 0.8317, 0.1789, 0.6021], ["C", 0.1654, 0.67, 0.5892], ["C", 0.332, 0.0019, 0.5878], ["C", 0.1675, 0.1749, 0.5854], ["C", 0.3335, 0.5058, 0.587], ["C", 0.5036, 0.8357, 0.5858], ["C", 0.4977, 0.3366, 0.5876], ["C", 0.6643, 0.6687, 0.5858], ["C", 0.8369, 0.0105, 0.5882], ["C", 0.663, 0.1684, 0.5867], ["C", 0.8324, 0.5068, 0.5862], ["C", 0.0003, 0.8381, 0.5881], ["C", 0.9984, 0.3382, 0.5867], ["Si", 0.166, 0.667, 0.5464], ["Si", 0.3327, 1.0, 0.5459], ["Si", 0.1667, 0.1683, 0.545], ["Si", 0.3335, 0.501, 0.5457], ["Si", 0.5007, 0.8332, 0.545], ["Si", 0.4994, 0.334, 0.5458], ["Si", 0.6658, 0.6664, 0.5451], ["Si", 0.8344, 0.0028, 0.546], ["Si", 0.6661, 0.1666, 0.5455], ["Si", 0.8334, 0.5015, 0.5453], ["Si", 0.0004, 0.834, 0.546], ["Si", 0.9996, 0.3339, 0.5457], ["C", 0.1667, 0.5, 0.5319], ["C", 0.3333, 0.8333, 0.5319], ["C", 0.1667, 1.0, 0.5319], ["C", 0.3333, 0.3333, 0.5319], ["C", 0.5, 0.6667, 0.5319], ["C", 0.5, 0.1667, 0.5319], ["C", 0.6667, 0.5, 0.5319], ["C", 0.8333, 0.8333, 0.5319], ["C", 0.6667, 1.0, 0.5319], ["C", 0.8333, 0.3333, 0.5319], ["C", 0.0, 0.6667, 0.5319], ["C", 0.0, 0.1667, 0.5319], ["Si", 0.1667, 0.5, 0.4904], ["Si", 0.3333, 0.8333, 0.4904], ["Si", 0.1667, 1.0, 0.4904], ["Si", 0.3333, 0.3333, 0.4904], ["Si", 0.5, 0.6667, 0.4904], ["Si", 0.5, 0.1667, 0.4904], ["Si", 0.6667, 0.5, 0.4904], ["Si", 0.8333, 0.8333, 0.4904], ["Si", 0.6667, 1.0, 0.4904], ["Si", 0.8333, 0.3333, 0.4904], ["Si", 0.0, 0.6667, 0.4904], ["Si", 0.0, 0.1667, 0.4904], ["C", 0.1667, 0.6667, 0.4765], ["C", 0.3333, 0.0, 0.4765], ["C", 0.1667, 0.1667, 0.4765], ["C", 0.3333, 0.5, 0.4765], ["C", 0.5, 0.8333, 0.4765], ["C", 0.5, 0.3333, 0.4765], ["C", 0.6667, 0.6667, 0.4765], ["C", 0.8333, 0.0, 0.4765], ["C", 0.6667, 0.1667, 0.4765], ["C", 0.8333, 0.5, 0.4765], ["C", 0.0, 0.8333, 0.4765], ["C", 0.0, 0.3333, 0.4765], ["Si", 0.1667, 0.6667, 0.4352], ["Si", 0.3333, 0.0, 0.4352], ["Si", 0.1667, 0.1667, 0.4352], ["Si", 0.3333, 0.5, 0.4352], ["Si", 0.5, 0.8333, 0.4352], ["Si", 0.5, 0.3333, 0.4352], ["Si", 0.6667, 0.6667, 0.4352], ["Si", 0.8333, 0.0, 0.4352], ["Si", 0.6667, 0.1667, 0.4352], ["Si", 0.8333, 0.5, 0.4352], ["Si", 0.0, 0.8333, 0.4352], ["Si", 0.0, 0.3333, 0.4352], ["C", 1.0, 0.5, 0.4215], ["C", 0.1667, 0.8333, 0.4215], ["C", 0.0, 0.0, 0.4215], ["C", 0.1667, 0.3333, 0.4215], ["C", 0.3333, 0.6667, 0.4215], ["C", 0.3333, 0.1667, 0.4215], ["C", 0.5, 0.5, 0.4215], ["C", 0.6667, 0.8333, 0.4215], ["C", 0.5, 1.0, 0.4215], ["C", 0.6667, 0.3333, 0.4215], ["C", 0.8333, 0.6667, 0.4215], ["C", 0.8333, 0.1667, 0.4215], ["Si", 1.0, 0.5, 0.38], ["Si", 0.1667, 0.8333, 0.38], ["Si", 0.0, 0.0, 0.38], ["Si", 0.1667, 0.3333, 0.38], ["Si", 0.3333, 0.6667, 0.38], ["Si", 0.3333, 0.1667, 0.38], ["Si", 0.5, 0.5, 0.38], ["Si", 0.6667, 0.8333, 0.38], ["Si", 0.5, 1.0, 0.38], ["Si", 0.6667, 0.3333, 0.38], ["Si", 0.8333, 0.6667, 0.38], ["Si", 0.8333, 0.1667, 0.38], ["C", 0.1667, 0.6667, 0.3662], ["C", 0.3333, 0.0, 0.3662], ["C", 0.1667, 0.1667, 0.3662], ["C", 0.3333, 0.5, 0.3662], ["C", 0.5, 0.8333, 0.3662], ["C", 0.5, 0.3333, 0.3662], ["C", 0.6667, 0.6667, 0.3662], ["C", 0.8333, 0.0, 0.3662], ["C", 0.6667, 0.1667, 0.3662], ["C", 0.8333, 0.5, 0.3662], ["C", 0.0, 0.8333, 0.3662], ["C", 0.0, 0.3333, 0.3662], ["H", 0.1667, 0.6667, 0.3427], ["H", 0.3333, 0.0, 0.3427], ["H", 0.1667, 0.1667, 0.3427], ["H", 0.3333, 0.5, 0.3427], ["H", 0.5, 0.8333, 0.3427], ["H", 0.5, 0.3333, 0.3427], ["H", 0.6667, 0.6667, 0.3427], ["H", 0.8333, 0.0, 0.3427], ["H", 0.6667, 0.1667, 0.3427], ["H", 0.8333, 0.5, 0.3427], ["H", 0.0, 0.8333, 0.3427], ["H", 0.0, 0.3333, 0.3427], ["Si", 0.0023, 0.4998, 0.001], ["Si", 0.161, 0.8255, 0.0015], ["Si", 0.0012, 0.9998, 0.9987], ["Si", 0.1689, 0.334, 0.0004], ["Si", 0.328, 0.6682, 0.0016], ["Si", 0.3293, 0.1734, 0.9983], ["Si", 0.4957, 0.4975, 0.0002], ["Si", 0.6585, 0.8317, 0.9973], ["Si", 0.4991, 0.0034, 0.0013], ["Si", 0.662, 0.3251, 0.9989], ["Si", 0.8303, 0.6677, 0.997], ["Si", 0.8358, 0.1664, 0.999], ["C", 0.1639, 0.6649, 0.0165], ["C", 0.3287, 0.0016, 0.0119], ["C", 0.1643, 0.1663, 0.0143], ["C", 0.333, 0.5028, 0.0143], ["C", 0.4968, 0.8349, 0.0136], ["C", 0.4996, 0.3323, 0.0135], ["C", 0.6638, 0.6666, 0.0121], ["C", 0.8303, 0.9963, 0.012], ["C", 0.6677, 0.1655, 0.0143], ["C", 0.8298, 0.4978, 0.0111], ["C", 0.9965, 0.8304, 0.0134], ["C", 0.0007, 0.3326, 0.0136], ["Si", 0.1661, 0.6662, 0.0564], ["Si", 0.3322, 0.0009, 0.0547], ["Si", 0.1662, 0.1664, 0.0551], ["Si", 0.3333, 0.5005, 0.0554], ["Si", 0.5001, 0.8338, 0.0551], ["Si", 0.5, 0.333, 0.0549], ["Si", 0.6666, 0.667, 0.0543], ["Si", 0.8326, 0.999, 0.0542], ["Si", 0.6673, 0.1667, 0.0553], ["Si", 0.8322, 0.4998, 0.0542], ["Si", 0.9988, 0.8325, 0.0548], ["Si", 0.0003, 0.3329, 0.0551], ["C", 0.1667, 0.5, 0.0689], ["C", 0.3333, 0.8333, 0.0689], ["C", 0.1667, 1.0, 0.0689], ["C", 0.3333, 0.3333, 0.0689], ["C", 0.5, 0.6667, 0.0689], ["C", 0.5, 0.1667, 0.0689], ["C", 0.6667, 0.5, 0.0689], ["C", 0.8333, 0.8333, 0.0689], ["C", 0.6667, 1.0, 0.0689], ["C", 0.8333, 0.3333, 0.0689], ["C", 0.0, 0.6667, 0.0689], ["C", 0.0, 0.1667, 0.0689], ["Si", 0.1667, 0.5, 0.1104], ["Si", 0.3333, 0.8333, 0.1104], ["Si", 0.1667, 1.0, 0.1104], ["Si", 0.3333, 0.3333, 0.1104], ["Si", 0.5, 0.6667, 0.1104], ["Si", 0.5, 0.1667, 0.1104], ["Si", 0.6667, 0.5, 0.1104], ["Si", 0.8333, 0.8333, 0.1104], ["Si", 0.6667, 1.0, 0.1104], ["Si", 0.8333, 0.3333, 0.1104], ["Si", 0.0, 0.6667, 0.1104], ["Si", 0.0, 0.1667, 0.1104], ["C", 0.1667, 0.6667, 0.1242], ["C", 0.3333, 0.0, 0.1242], ["C", 0.1667, 0.1667, 0.1242], ["C", 0.3333, 0.5, 0.1242], ["C", 0.5, 0.8333, 0.1242], ["C", 0.5, 0.3333, 0.1242], ["C", 0.6667, 0.6667, 0.1242], ["C", 0.8333, 0.0, 0.1242], ["C", 0.6667, 0.1667, 0.1242], ["C", 0.8333, 0.5, 0.1242], ["C", 0.0, 0.8333, 0.1242], ["C", 0.0, 0.3333, 0.1242], ["Si", 0.1667, 0.6667, 0.1656], ["Si", 0.3333, 0.0, 0.1656], ["Si", 0.1667, 0.1667, 0.1656], ["Si", 0.3333, 0.5, 0.1656], ["Si", 0.5, 0.8333, 0.1656], ["Si", 0.5, 0.3333, 0.1656], ["Si", 0.6667, 0.6667, 0.1656], ["Si", 0.8333, 0.0, 0.1656], ["Si", 0.6667, 0.1667, 0.1656], ["Si", 0.8333, 0.5, 0.1656], ["Si", 0.0, 0.8333, 0.1656], ["Si", 0.0, 0.3333, 0.1656], ["C", 1.0, 0.5, 0.1793], ["C", 0.1667, 0.8333, 0.1793], ["C", 0.0, 0.0, 0.1793], ["C", 0.1667, 0.3333, 0.1793], ["C", 0.3333, 0.6667, 0.1793], ["C", 0.3333, 0.1667, 0.1793], ["C", 0.5, 0.5, 0.1793], ["C", 0.6667, 0.8333, 0.1793], ["C", 0.5, 1.0, 0.1793], ["C", 0.6667, 0.3333, 0.1793], ["C", 0.8333, 0.6667, 0.1793], ["C", 0.8333, 0.1667, 0.1793], ["Si", 1.0, 0.5, 0.2208], ["Si", 0.1667, 0.8333, 0.2208], ["Si", 0.0, 0.0, 0.2208], ["Si", 0.1667, 0.3333, 0.2208], ["Si", 0.3333, 0.6667, 0.2208], ["Si", 0.3333, 0.1667, 0.2208], ["Si", 0.5, 0.5, 0.2208], ["Si", 0.6667, 0.8333, 0.2208], ["Si", 0.5, 1.0, 0.2208], ["Si", 0.6667, 0.3333, 0.2208], ["Si", 0.8333, 0.6667, 0.2208], ["Si", 0.8333, 0.1667, 0.2208], ["C", 0.1667, 0.6667, 0.2346], ["C", 0.3333, 0.0, 0.2346], ["C", 0.1667, 0.1667, 0.2346], ["C", 0.3333, 0.5, 0.2346], ["C", 0.5, 0.8333, 0.2346], ["C", 0.5, 0.3333, 0.2346], ["C", 0.6667, 0.6667, 0.2346], ["C", 0.8333, 0.0, 0.2346], ["C", 0.6667, 0.1667, 0.2346], ["C", 0.8333, 0.5, 0.2346], ["C", 0.0, 0.8333, 0.2346], ["C", 0.0, 0.3333, 0.2346], ["H", 0.1667, 0.6667, 0.2581], ["H", 0.3333, 0.0, 0.2581], ["H", 0.1667, 0.1667, 0.2581], ["H", 0.3333, 0.5, 0.2581], ["H", 0.5, 0.8333, 0.2581], ["H", 0.5, 0.3333, 0.2581], ["H", 0.6667, 0.6667, 0.2581], ["H", 0.8333, 0.0, 0.2581], ["H", 0.6667, 0.1667, 0.2581], ["H", 0.8333, 0.5, 0.2581], ["H", 0.0, 0.8333, 0.2581], ["H", 0.0, 0.3333, 0.2581], ["O", 0.1042, 0.2893, 0.7062], ["B", 0.7433, 0.7559, 0.6504], ["O", 0.3831, 0.8684, 0.8819], ["O", 0.7443, 0.1612, 0.7088], ["O", 0.6959, 0.9397, 0.8404], ["O", 0.8347, 0.0505, 0.8845], ["O", 0.1422, 0.5567, 0.6968], ["O", 0.6898, 0.351, 0.6345], ["O", 0.7992, 0.3569, 0.6781], ["O", 0.2545, 0.9356, 0.9146], ["O", 0.617, 0.6701, 0.8036], ["O", 0.6847, 0.1076, 0.7822], ["O", 0.8323, 0.75, 0.7613], ["B", 0.1563, 0.654, 0.9556], ["Dy", 0.2918, 0.4916, 0.6716], ["B", 0.6912, 0.222, 0.6909], ["O", 0.4991, 0.3041, 0.8673], ["O", 0.6979, 0.838, 0.6349], ["B", 0.9322, 0.7494, 0.7441], ["O", 0.3174, 0.9827, 0.6787], ["O", 0.3318, 0.2093, 0.963], ["Dy", 0.0313, 0.8575, 0.9339], ["O", 0.6622, 0.5203, 0.8981], ["O", 0.493, 0.9633, 0.635], ["B", 0.4284, 0.0634, 0.6969], ["B", 0.3713, 0.0209, 0.7527], ["B", 0.9826, 0.1498, 0.8148], ["Dy", 0.4786, 0.7687, 0.855], ["O", 0.4908, 0.8349, 0.6776], ["O", 0.6341, 0.1325, 0.9221], ["O", 0.4268, 0.5448, 0.8403], ["B", 0.6003, 0.1537, 0.9494], ["B", 0.8095, 0.0508, 0.8538], ["O", 0.4736, 0.4785, 0.9643], ["B", 0.306, 0.2213, 0.7479], ["O", 0.9071, 0.0433, 0.7941], ["O", 0.0501, 0.3549, 0.7518], ["Dy", 0.3253, 0.288, 0.8381], ["O", 0.1746, 0.1584, 0.6773], ["B", 0.1871, 0.8695, 0.6692], ["O", 0.1277, 0.2193, 0.8127], ["B", 0.9041, 0.6854, 0.8132], ["O", 0.846, 0.1769, 0.9639], ["B", 0.7228, 0.2294, 0.7718], ["O", 0.0187, 0.9984, 0.9636], ["O", 0.9445, 0.451, 0.9042], ["Dy", 0.6762, 0.888, 0.7877], ["B", 0.5058, 0.4594, 0.722], ["O", 0.1475, 0.7854, 0.9657], ["B", 0.2712, 0.977, 0.835], ["O", 0.5505, 0.1813, 0.6845], ["B", 0.7679, 0.9081, 0.8976], ["Dy", 0.0843, 0.9998, 0.7843], ["O", 0.0368, 0.5211, 0.9657], ["B", 0.238, 0.6582, 0.7159], ["O", 0.497, 0.5075, 0.6372], ["O", 0.4008, 0.6083, 0.9124], ["O", 0.1484, 0.4282, 0.9089], ["O", 0.1673, 0.841, 0.6392], ["B", 0.2972, 0.9305, 0.8874], ["O", 0.3033, 0.6814, 0.9658], ["O", 0.7575, 0.3513, 0.7602], ["O", 0.214, 0.7607, 0.7277], ["Dy", 0.6431, 0.4854, 0.6718], ["B", 0.0918, 0.7716, 0.7185], ["O", 0.513, 0.5747, 0.7428], ["B", 0.0606, 0.1508, 0.6932], ["O", 0.8277, 0.6801, 0.9609], ["O", 0.6469, 0.2865, 0.9629], ["O", 0.1708, 0.3534, 0.636], ["O", 0.956, 0.4757, 0.6364], ["O", 0.9935, 0.8187, 0.8167], ["B", 0.1103, 0.2926, 0.7372], ["O", 0.6203, 0.8314, 0.898], ["O", 0.4363, 0.0415, 0.7263], ["Dy", 0.8743, 0.2361, 0.9197], ["O", 0.1615, 0.6549, 0.9237], ["B", 0.5811, 0.409, 0.8836], ["O", 0.2543, 0.9876, 0.8644], ["O", 0.3011, 0.1634, 0.6354], ["O", 0.625, 0.8168, 0.9618], ["O", 0.8208, 0.2138, 0.637], ["Dy", 0.933, 0.4166, 0.7216], ["B", 0.3209, 0.3325, 0.953], ["Dy", 0.6621, 0.5155, 0.7701], ["O", 0.589, 0.8248, 0.741], ["O", 0.4775, 0.4165, 0.8041], ["O", 0.4346, 0.3254, 0.74], ["O", 0.4418, 0.449, 0.6945], ["B", 0.451, 0.8362, 0.6504], ["O", 0.1731, 0.2144, 0.7496], ["B", 0.485, 0.6832, 0.7364], ["O", 0.7166, 0.7328, 0.6789], ["Dy", 0.7013, 0.9283, 0.699], ["O", 0.2979, 0.0958, 0.759], ["O", 0.9462, 0.6395, 0.7298], ["Dy", 0.6307, 0.6514, 0.9322], ["B", 0.1699, 0.1189, 0.649], ["O", 0.4553, 0.8096, 0.8051], ["O", 0.8463, 0.8535, 0.9088], ["O", 0.0648, 0.8724, 0.7382], ["B", 0.3762, 0.8741, 0.8003], ["O", 0.806, 0.6809, 0.6363], ["O", 0.1988, 0.3402, 0.9653], ["B", 0.0834, 0.516, 0.9114], ["O", 0.9163, 0.1684, 0.8393], ["O", 0.3595, 0.6974, 0.6367], ["B", 0.8242, 0.3485, 0.6457], ["O", 0.2951, 0.8698, 0.8243], ["Dy", 0.4407, 0.8405, 0.9284], ["B", 0.2934, 0.4687, 0.9154], ["O", 0.3238, 0.3595, 0.9219], ["O", 0.653, 0.4876, 0.7195], ["O", 0.9318, 0.0388, 0.697], ["O", 0.0371, 0.031, 0.6357], ["O", 0.0789, 0.7882, 0.6879], ["O", 0.3539, 0.6391, 0.7228], ["O", 0.3769, 0.9353, 0.7738], ["B", 0.5082, 0.5493, 0.8162], ["O", 0.82, 0.5537, 0.8081], ["O", 0.2681, 0.0761, 0.8171], ["O", 0.5078, 0.0216, 0.9646]]}, "structure_after_r2scan": {"lattice_angstrom": [[9.228, 5.328, 0.0], [-9.228, 5.328, 0.0], [0.0, 0.0, 45.615]], "sites_fractional": [["Si", 0.9944, 0.4959, 0.6019], ["Si", 0.1676, 0.8345, 0.6035], ["Si", 0.0064, 0.0065, 0.6002], ["Si", 0.1664, 0.3359, 0.601], ["Si", 0.339, 0.6704, 0.6006], ["Si", 0.3286, 0.1655, 0.6002], ["Si", 0.4995, 0.4999, 0.6016], ["Si", 0.6733, 0.8339, 0.5994], ["Si", 0.4999, 0.9951, 0.6], ["Si", 0.6668, 0.3332, 0.5995], ["Si", 0.83, 0.6677, 0.6], ["Si", 0.8327, 0.1731, 0.6017], ["C", 0.1664, 0.6665, 0.5898], ["C", 0.3329, 0.9988, 0.588], ["C", 0.1678, 0.1707, 0.5856], ["C", 0.3346, 0.5025, 0.5874], ["C", 0.5046, 0.8328, 0.586], ["C", 0.4987, 0.3323, 0.588], ["C", 0.6654, 0.6654, 0.5859], ["C", 0.8369, 0.0058, 0.5883], ["C", 0.664, 0.1649, 0.5867], ["C", 0.833, 0.5028, 0.5866], ["C", 0.0011, 0.8343, 0.5884], ["C", 0.9998, 0.3346, 0.5868], ["Si", 0.1661, 0.6662, 0.5466], ["Si", 0.3329, 0.9995, 0.546], ["Si", 0.1667, 0.1676, 0.5451], ["Si", 0.3337, 0.5006, 0.5459], ["Si", 0.501, 0.8328, 0.5451], ["Si", 0.4995, 0.333, 0.5459], ["Si", 0.6658, 0.6658, 0.5452], ["Si", 0.8343, 0.002, 0.5459], ["Si", 0.666, 0.166, 0.5455], ["Si", 0.8334, 0.5008, 0.5455], ["Si", 0.0006, 0.8333, 0.5461], ["Si", 0.9999, 0.3333, 0.5458], ["C", 0.1667, 0.5, 0.5319], ["C", 0.3333, 0.8333, 0.5319], ["C", 0.1667, 1.0, 0.5319], ["C", 0.3333, 0.3333, 0.5319], ["C", 0.5, 0.6667, 0.5319], ["C", 0.5, 0.1667, 0.5319], ["C", 0.6667, 0.5, 0.5319], ["C", 0.8333, 0.8333, 0.5319], ["C", 0.6667, 1.0, 0.5319], ["C", 0.8333, 0.3333, 0.5319], ["C", 0.0, 0.6667, 0.5319], ["C", 0.0, 0.1667, 0.5319], ["Si", 0.1667, 0.5, 0.4904], ["Si", 0.3333, 0.8333, 0.4904], ["Si", 0.1667, 1.0, 0.4904], ["Si", 0.3333, 0.3333, 0.4904], ["Si", 0.5, 0.6667, 0.4904], ["Si", 0.5, 0.1667, 0.4904], ["Si", 0.6667, 0.5, 0.4904], ["Si", 0.8333, 0.8333, 0.4904], ["Si", 0.6667, 1.0, 0.4904], ["Si", 0.8333, 0.3333, 0.4904], ["Si", 0.0, 0.6667, 0.4904], ["Si", 0.0, 0.1667, 0.4904], ["C", 0.1667, 0.6667, 0.4765], ["C", 0.3333, 0.0, 0.4765], ["C", 0.1667, 0.1667, 0.4765], ["C", 0.3333, 0.5, 0.4765], ["C", 0.5, 0.8333, 0.4765], ["C", 0.5, 0.3333, 0.4765], ["C", 0.6667, 0.6667, 0.4765], ["C", 0.8333, 0.0, 0.4765], ["C", 0.6667, 0.1667, 0.4765], ["C", 0.8333, 0.5, 0.4765], ["C", 0.0, 0.8333, 0.4765], ["C", 0.0, 0.3333, 0.4765], ["Si", 0.1667, 0.6667, 0.4352], ["Si", 0.3333, 0.0, 0.4352], ["Si", 0.1667, 0.1667, 0.4352], ["Si", 0.3333, 0.5, 0.4352], ["Si", 0.5, 0.8333, 0.4352], ["Si", 0.5, 0.3333, 0.4352], ["Si", 0.6667, 0.6667, 0.4352], ["Si", 0.8333, 0.0, 0.4352], ["Si", 0.6667, 0.1667, 0.4352], ["Si", 0.8333, 0.5, 0.4352], ["Si", 0.0, 0.8333, 0.4352], ["Si", 0.0, 0.3333, 0.4352], ["C", 1.0, 0.5, 0.4215], ["C", 0.1667, 0.8333, 0.4215], ["C", 0.0, 0.0, 0.4215], ["C", 0.1667, 0.3333, 0.4215], ["C", 0.3333, 0.6667, 0.4215], ["C", 0.3333, 0.1667, 0.4215], ["C", 0.5, 0.5, 0.4215], ["C", 0.6667, 0.8333, 0.4215], ["C", 0.5, 1.0, 0.4215], ["C", 0.6667, 0.3333, 0.4215], ["C", 0.8333, 0.6667, 0.4215], ["C", 0.8333, 0.1667, 0.4215], ["Si", 1.0, 0.5, 0.38], ["Si", 0.1667, 0.8333, 0.38], ["Si", 0.0, 0.0, 0.38], ["Si", 0.1667, 0.3333, 0.38], ["Si", 0.3333, 0.6667, 0.38], ["Si", 0.3333, 0.1667, 0.38], ["Si", 0.5, 0.5, 0.38], ["Si", 0.6667, 0.8333, 0.38], ["Si", 0.5, 1.0, 0.38], ["Si", 0.6667, 0.3333, 0.38], ["Si", 0.8333, 0.6667, 0.38], ["Si", 0.8333, 0.1667, 0.38], ["C", 0.1667, 0.6667, 0.3662], ["C", 0.3333, 0.0, 0.3662], ["C", 0.1667, 0.1667, 0.3662], ["C", 0.3333, 0.5, 0.3662], ["C", 0.5, 0.8333, 0.3662], ["C", 0.5, 0.3333, 0.3662], ["C", 0.6667, 0.6667, 0.3662], ["C", 0.8333, 0.0, 0.3662], ["C", 0.6667, 0.1667, 0.3662], ["C", 0.8333, 0.5, 0.3662], ["C", 0.0, 0.8333, 0.3662], ["C", 0.0, 0.3333, 0.3662], ["H", 0.1667, 0.6667, 0.3427], ["H", 0.3333, 0.0, 0.3427], ["H", 0.1667, 0.1667, 0.3427], ["H", 0.3333, 0.5, 0.3427], ["H", 0.5, 0.8333, 0.3427], ["H", 0.5, 0.3333, 0.3427], ["H", 0.6667, 0.6667, 0.3427], ["H", 0.8333, 0.0, 0.3427], ["H", 0.6667, 0.1667, 0.3427], ["H", 0.8333, 0.5, 0.3427], ["H", 0.0, 0.8333, 0.3427], ["H", 0.0, 0.3333, 0.3427], ["Si", 0.0032, 0.4989, 0.0012], ["Si", 0.163, 0.8245, 0.0019], ["Si", 0.0024, 0.998, 0.9988], ["Si", 0.1678, 0.3315, 0.0011], ["Si", 0.3297, 0.6668, 0.0015], ["Si", 0.3289, 0.1713, 0.9992], ["Si", 0.5007, 0.5002, 0.9998], ["Si", 0.6602, 0.8311, 0.9976], ["Si", 0.4996, 0.0023, 0.0019], ["Si", 0.662, 0.3241, 0.999], ["Si", 0.8329, 0.6678, 0.9976], ["Si", 0.8363, 0.1658, 0.9992], ["C", 0.1657, 0.664, 0.0165], ["C", 0.3295, 0.0006, 0.0122], ["C", 0.1642, 0.1647, 0.0146], ["C", 0.3337, 0.5011, 0.0138], ["C", 0.4976, 0.8339, 0.0137], ["C", 0.4997, 0.3316, 0.0132], ["C", 0.6672, 0.6679, 0.0127], ["C", 0.8321, 0.9963, 0.0118], ["C", 0.6684, 0.1649, 0.0144], ["C", 0.8307, 0.4968, 0.0111], ["C", 0.9989, 0.8302, 0.0135], ["C", 0.0008, 0.3316, 0.0138], ["Si", 0.1664, 0.666, 0.0564], ["Si", 0.3321, 0.0006, 0.0549], ["Si", 0.166, 0.1659, 0.0554], ["Si", 0.3334, 0.5004, 0.0552], ["Si", 0.5, 0.8333, 0.0552], ["Si", 0.5, 0.3329, 0.0548], ["Si", 0.6673, 0.6674, 0.0544], ["Si", 0.833, 0.9988, 0.0541], ["Si", 0.6675, 0.1665, 0.0554], ["Si", 0.8322, 0.4994, 0.0542], ["Si", 0.9991, 0.8325, 0.0549], ["Si", 0.0002, 0.3327, 0.0552], ["C", 0.1667, 0.5, 0.0689], ["C", 0.3333, 0.8333, 0.0689], ["C", 0.1667, 1.0, 0.0689], ["C", 0.3333, 0.3333, 0.0689], ["C", 0.5, 0.6667, 0.0689], ["C", 0.5, 0.1667, 0.0689], ["C", 0.6667, 0.5, 0.0689], ["C", 0.8333, 0.8333, 0.0689], ["C", 0.6667, 1.0, 0.0689], ["C", 0.8333, 0.3333, 0.0689], ["C", 0.0, 0.6667, 0.0689], ["C", 0.0, 0.1667, 0.0689], ["Si", 0.1667, 0.5, 0.1104], ["Si", 0.3333, 0.8333, 0.1104], ["Si", 0.1667, 1.0, 0.1104], ["Si", 0.3333, 0.3333, 0.1104], ["Si", 0.5, 0.6667, 0.1104], ["Si", 0.5, 0.1667, 0.1104], ["Si", 0.6667, 0.5, 0.1104], ["Si", 0.8333, 0.8333, 0.1104], ["Si", 0.6667, 1.0, 0.1104], ["Si", 0.8333, 0.3333, 0.1104], ["Si", 0.0, 0.6667, 0.1104], ["Si", 0.0, 0.1667, 0.1104], ["C", 0.1667, 0.6667, 0.1242], ["C", 0.3333, 0.0, 0.1242], ["C", 0.1667, 0.1667, 0.1242], ["C", 0.3333, 0.5, 0.1242], ["C", 0.5, 0.8333, 0.1242], ["C", 0.5, 0.3333, 0.1242], ["C", 0.6667, 0.6667, 0.1242], ["C", 0.8333, 0.0, 0.1242], ["C", 0.6667, 0.1667, 0.1242], ["C", 0.8333, 0.5, 0.1242], ["C", 0.0, 0.8333, 0.1242], ["C", 0.0, 0.3333, 0.1242], ["Si", 0.1667, 0.6667, 0.1656], ["Si", 0.3333, 0.0, 0.1656], ["Si", 0.1667, 0.1667, 0.1656], ["Si", 0.3333, 0.5, 0.1656], ["Si", 0.5, 0.8333, 0.1656], ["Si", 0.5, 0.3333, 0.1656], ["Si", 0.6667, 0.6667, 0.1656], ["Si", 0.8333, 0.0, 0.1656], ["Si", 0.6667, 0.1667, 0.1656], ["Si", 0.8333, 0.5, 0.1656], ["Si", 0.0, 0.8333, 0.1656], ["Si", 0.0, 0.3333, 0.1656], ["C", 1.0, 0.5, 0.1793], ["C", 0.1667, 0.8333, 0.1793], ["C", 0.0, 0.0, 0.1793], ["C", 0.1667, 0.3333, 0.1793], ["C", 0.3333, 0.6667, 0.1793], ["C", 0.3333, 0.1667, 0.1793], ["C", 0.5, 0.5, 0.1793], ["C", 0.6667, 0.8333, 0.1793], ["C", 0.5, 1.0, 0.1793], ["C", 0.6667, 0.3333, 0.1793], ["C", 0.8333, 0.6667, 0.1793], ["C", 0.8333, 0.1667, 0.1793], ["Si", 1.0, 0.5, 0.2208], ["Si", 0.1667, 0.8333, 0.2208], ["Si", 0.0, 0.0, 0.2208], ["Si", 0.1667, 0.3333, 0.2208], ["Si", 0.3333, 0.6667, 0.2208], ["Si", 0.3333, 0.1667, 0.2208], ["Si", 0.5, 0.5, 0.2208], ["Si", 0.6667, 0.8333, 0.2208], ["Si", 0.5, 1.0, 0.2208], ["Si", 0.6667, 0.3333, 0.2208], ["Si", 0.8333, 0.6667, 0.2208], ["Si", 0.8333, 0.1667, 0.2208], ["C", 0.1667, 0.6667, 0.2346], ["C", 0.3333, 0.0, 0.2346], ["C", 0.1667, 0.1667, 0.2346], ["C", 0.3333, 0.5, 0.2346], ["C", 0.5, 0.8333, 0.2346], ["C", 0.5, 0.3333, 0.2346], ["C", 0.6667, 0.6667, 0.2346], ["C", 0.8333, 0.0, 0.2346], ["C", 0.6667, 0.1667, 0.2346], ["C", 0.8333, 0.5, 0.2346], ["C", 0.0, 0.8333, 0.2346], ["C", 0.0, 0.3333, 0.2346], ["H", 0.1667, 0.6667, 0.2581], ["H", 0.3333, 0.0, 0.2581], ["H", 0.1667, 0.1667, 0.2581], ["H", 0.3333, 0.5, 0.2581], ["H", 0.5, 0.8333, 0.2581], ["H", 0.5, 0.3333, 0.2581], ["H", 0.6667, 0.6667, 0.2581], ["H", 0.8333, 0.0, 0.2581], ["H", 0.6667, 0.1667, 0.2581], ["H", 0.8333, 0.5, 0.2581], ["H", 0.0, 0.8333, 0.2581], ["H", 0.0, 0.3333, 0.2581], ["O", 0.0877, 0.2432, 0.7107], ["B", 0.7363, 0.7402, 0.6502], ["O", 0.391, 0.8439, 0.8812], ["O", 0.7585, 0.1416, 0.7091], ["O", 0.7026, 0.8928, 0.8433], ["O", 0.8373, 0.0374, 0.8848], ["O", 0.1581, 0.519, 0.6957], ["O", 0.6907, 0.3394, 0.6354], ["O", 0.804, 0.337, 0.6789], ["O", 0.2792, 0.9258, 0.915], ["O", 0.6191, 0.6355, 0.8015], ["O", 0.6902, 0.0809, 0.7822], ["O", 0.8593, 0.7115, 0.7626], ["B", 0.1595, 0.651, 0.9555], ["Dy", 0.3209, 0.4794, 0.6685], ["B", 0.7003, 0.2014, 0.6917], ["O", 0.4622, 0.2656, 0.8729], ["O", 0.697, 0.8283, 0.6355], ["B", 0.9552, 0.7098, 0.7443], ["O", 0.3196, 0.9676, 0.6807], ["O", 0.3225, 0.1989, 0.963], ["Dy", 0.0443, 0.8573, 0.9339], ["O", 0.638, 0.4955, 0.8988], ["O", 0.4948, 0.9599, 0.6352], ["B", 0.4352, 0.0363, 0.6986], ["B", 0.3785, 0.9818, 0.7545], ["B", 0.9768, 0.1078, 0.8135], ["Dy", 0.4828, 0.7216, 0.8611], ["O", 0.5016, 0.8387, 0.6779], ["O", 0.6316, 0.1245, 0.9226], ["O", 0.4338, 0.5081, 0.839], ["B", 0.5993, 0.1508, 0.9499], ["B", 0.8109, 0.018, 0.854], ["O", 0.4984, 0.4975, 0.9647], ["B", 0.3154, 0.1824, 0.749], ["O", 0.9026, 0.0017, 0.7928], ["O", 0.0744, 0.334, 0.7559], ["Dy", 0.3262, 0.2521, 0.8353], ["O", 0.1696, 0.1338, 0.6785], ["B", 0.1948, 0.8523, 0.6696], ["O", 0.1219, 0.1736, 0.8127], ["B", 0.8975, 0.6536, 0.8161], ["O", 0.8448, 0.1759, 0.9639], ["B", 0.7349, 0.2034, 0.7715], ["O", 0.0246, 0.9952, 0.9636], ["O", 0.9376, 0.4409, 0.906], ["Dy", 0.6652, 0.8561, 0.7908], ["B", 0.5105, 0.4188, 0.7217], ["O", 0.1515, 0.7837, 0.966], ["B", 0.2395, 0.914, 0.835], ["O", 0.5578, 0.1553, 0.6869], ["B", 0.7767, 0.8978, 0.8988], ["Dy", 0.0806, 0.9551, 0.7842], ["O", 0.0415, 0.5195, 0.9662], ["B", 0.2569, 0.6233, 0.7137], ["O", 0.5024, 0.5001, 0.6374], ["O", 0.3984, 0.583, 0.906], ["O", 0.1416, 0.4178, 0.9096], ["O", 0.1711, 0.8378, 0.6396], ["B", 0.2963, 0.8946, 0.8872], ["O", 0.3076, 0.6807, 0.9653], ["O", 0.7768, 0.3273, 0.7602], ["O", 0.2324, 0.7222, 0.7268], ["Dy", 0.656, 0.4721, 0.6718], ["B", 0.1104, 0.734, 0.718], ["O", 0.5117, 0.5302, 0.7438], ["B", 0.0551, 0.1124, 0.6959], ["O", 0.8381, 0.6834, 0.9614], ["O", 0.6446, 0.2833, 0.963], ["O", 0.173, 0.3417, 0.6363], ["O", 0.956, 0.4663, 0.637], ["O", 0.9791, 0.7884, 0.82], ["B", 0.1184, 0.2579, 0.7408], ["O", 0.6295, 0.8222, 0.902], ["O", 0.4414, 0.0035, 0.7277], ["Dy", 0.8689, 0.224, 0.9194], ["O", 0.1592, 0.6471, 0.9236], ["B", 0.5495, 0.3781, 0.8869], ["O", 0.2182, 0.9127, 0.8647], ["O", 0.2995, 0.1562, 0.6359], ["O", 0.6291, 0.818, 0.962], ["O", 0.8234, 0.2027, 0.637], ["Dy", 0.9548, 0.3786, 0.7212], ["B", 0.2783, 0.2901, 0.951], ["Dy", 0.6745, 0.4848, 0.7697], ["O", 0.5984, 0.7845, 0.7431], ["O", 0.4883, 0.381, 0.8033], ["O", 0.4421, 0.283, 0.739], ["O", 0.4484, 0.4118, 0.6941], ["B", 0.4587, 0.8348, 0.6505], ["O", 0.1837, 0.1779, 0.7515], ["B", 0.4969, 0.6448, 0.736], ["O", 0.7041, 0.7095, 0.6788], ["Dy", 0.7013, 0.9023, 0.7013], ["O", 0.3093, 0.0602, 0.7619], ["O", 0.9659, 0.601, 0.7292], ["Dy", 0.6439, 0.6476, 0.9338], ["B", 0.1672, 0.1062, 0.6493], ["O", 0.4551, 0.7876, 0.8128], ["O", 0.8594, 0.8453, 0.9083], ["O", 0.0868, 0.8336, 0.7386], ["B", 0.3637, 0.8304, 0.8026], ["O", 0.8057, 0.6716, 0.6366], ["O", 0.1862, 0.3262, 0.9654], ["B", 0.0778, 0.5072, 0.9124], ["O", 0.9088, 0.1311, 0.8373], ["O", 0.368, 0.6939, 0.6374], ["B", 0.8273, 0.3354, 0.6461], ["O", 0.2495, 0.8049, 0.8208], ["Dy", 0.4531, 0.8467, 0.9296], ["B", 0.2858, 0.4513, 0.9132], ["O", 0.3057, 0.3365, 0.922], ["O", 0.6615, 0.4592, 0.7196], ["O", 0.9316, 0.9934, 0.7007], ["O", 0.0344, 0.0238, 0.6359], ["O", 0.0942, 0.7536, 0.6878], ["O", 0.3803, 0.6129, 0.718], ["O", 0.3869, 0.8941, 0.7751], ["B", 0.5146, 0.5144, 0.8149], ["O", 0.8176, 0.5212, 0.8108], ["O", 0.258, 0.03, 0.8193], ["O", 0.5069, 0.0198, 0.9652]]}, "definitions": "The barrier for holes is the channel's valence edge less the insulator's, and that for electrons is the insulator's conduction edge less the channel's. By our own rule, the glass's valence edge passes over one filled level for every 20 anions, which in oxides usually puts it 0.2 to 0.7 eV under the highest, and with nitrogen can put it further. Its conduction edge passes over up to as many empty levels that are spread over fewer than ten atoms.", "run_times": ["r²SCAN and HSE06 on the channel's crystal in our DFT code (8 atoms): 8 s on 16 vCPUs (Intel Xeon).", "melt, quench and vibrations of the glass with PET-MAD, 6 runs (125 atoms): 1,876 to 4,051 s each on 4 vCPUs (AMD EPYC, Intel Xeon).", "r²SCAN relaxation of the glass in our DFT code, 6 runs (125 atoms): 214 to 1,326 s each on 16 vCPUs (AMD EPYC, Intel Xeon).", "levels of the glass in our DFT code, once with HSE06 and twice with dielectric-dependent PBE0, 6 runs (125 atoms): 291 to 507 s each on 16 vCPUs (AMD EPYC, Intel Xeon).", "melt and quench of the insulator on the channel with PET-MAD, 10 runs (290 atoms): 1,054 to 2,074 s each on 16 vCPUs (AMD EPYC, Intel Xeon).", "r²SCAN relaxation of the stack in our DFT code, 10 runs (386 atoms): 244 to 635 s each on 16 vCPUs (AMD EPYC, Intel Xeon)."]}